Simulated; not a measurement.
{"formula": "PtIrS4", "space_group": "C2/m", "property": "relaxed structure and formation energy", "method": {"name": "r²SCAN+rVV10", "program": "dft", "known_error": "On layered crystals in our tests, it missed measured formation enthalpies by 0.08 eV per atom and volumes by 1.9% on average. Its competing phases and elements may have used any of our builds. Put on one zero, their energies agreed within 0.13 meV per atom in nine of ten, but about one magnetic run in fifty ended in another state."}, "notes": ["A learned potential took the relaxation's first steps, and DFT finished it. No distortion of lower symmetry was looked for, except any that an order of spins or orbitals brings, so the crystal may be unstable against one.", "The values with spin–orbit coupling rest on a further run, with no atom moved. All the others leave it out.", "The hull is built from a list of measured and predicted phases of these elements, in the same method. Most of those were relaxed by a learned potential and then loosely by DFT, which in a few left the potential's cell as it was.", "In our tests the cohesive energies of 22 transition metals missed by 0.4 eV per atom on average, and a compound carries its elements' errors in proportion.", "The states at the Fermi level are averaged over about 0.1 eV.", "A label such as S1 counts that element's sites, in the structure's order.", "The formation energy is relative to fcc Pt, fcc Ir and orthorhombic S₈.", "Our list of phases has no other structure of this formula, so none was compared."], "values": {"formation_energy_eV_per_atom": -0.423, "energy_above_hull_meV_per_atom": 64, "cohesive_energy_eV_per_atom": 4.76, "band_gap_eV": 0.0, "states_at_fermi_level_per_eV_per_atom": 0.35, "unenhanced_sommerfeld_coefficient_mJ_per_K2_per_mol_of_atoms": 0.82, "density_g_per_cm3": 8.19, "volume_Å3_per_atom": 17.43, "magnetic_order": "none", "formation_energy_with_spin_orbit_eV_per_atom": -0.427, "band_gap_with_spin_orbit_eV": 0.0, "states_at_fermi_level_with_spin_orbit_per_eV_per_atom": 0.36, "dimensions_of_bonding": 2, "is_polar": false, "nearest_neighbours_Å": {"Ir–S": 2.36, "Pt–S": 2.38}, "neighbours": {"Pt": "6 S (4 at 2.38 and 2 at 2.40 Å) [PtS₆ octahedron, angles 83 to 97°]", "Ir": "6 S (2 at 2.36 and 4 at 2.37 Å) [IrS₆ octahedron, angles 83 to 97°]", "S1": "2 Ir at 2.37 Å and 1 Pt at 2.40 Å", "S2": "1 Ir at 2.36 Å and 2 Pt at 2.38 Å"}, "shortest_distances_of_other_pairs_Å": {"Pt–Pt": 3.54, "Ir–Ir": 3.54, "Pt–Ir": 3.55}, "lowest_mixture_of_other_formulas": [{"formula": "IrS2", "space_group": "Pnma", "share_of_atoms": 0.5, "formation_energy_eV_per_atom": -0.531, "structure_is_from": "the Materials Project"}, {"formula": "PtS2", "space_group": "P-3m1", "share_of_atoms": 0.5, "formation_energy_eV_per_atom": -0.444, "structure_is_from": "the Materials Project"}], "energy_above_that_mixture_meV_per_atom": 64}, "structure": {"cell": {"a": 11.392, "b": 3.543, "c": 6.159, "beta": 122.69}, "sites": [["Pt", "2a", 0, 0, 0], ["Ir", "2d", 0, 0.5, 0.5], ["S", "4i", 0.1254, 0, 0.7889], ["S", "4i", 0.3745, 0, 0.7043]], "relaxed_in": "r²SCAN+rVV10", "before_relaxation": {"source": "a calculated one from the Alexandria database", "space_group": "C2/m", "cell": {"a": 11.708, "b": 3.575, "c": 6.227, "beta": 121.83}, "sites": [["Pt", "2a", 0, 0, 0], ["Ir", "2d", 0, 0.5, 0.5], ["S", "4i", 0.121, 0, 0.7834], ["S", "4i", 0.3791, 0, 0.7095]]}}, "notes_on_the_results": {"notes": ["Through its 6 S, Pt shares edges with 2 Pt and 4 Ir. Through its 6 S, Ir shares edges with 4 Pt and 2 Ir.", "The strongest bonds, judged by their lengths, form layers, and the shortest contact between those is S–S at 3.13 Å.", "No lower state came from starting with parallel or opposed spins."]}, "run_times": {"relaxation_and_ground_state": ["The learned potential PET-MAD, first guess at the structure, which DFT may not use (6 atoms): 11 s on 4 vCPUs (AMD EPYC).", "r²SCAN+rVV10 single point, 7 runs (6 atoms): from 6 s (288 k-points, light settings) to 14 s (288 k-points, spin-polarised, light settings) on 4 vCPUs (AMD EPYC), summing to 68 s.", "r²SCAN+rVV10 single point, 4 runs (12 atoms, spin-polarised, light settings): from 8 s (144 k-points) to 12 s (180 k-points) on 16 vCPUs (AMD EPYC), summing to 41 s.", "r²SCAN+rVV10 relaxation, 2 runs (6 atoms): 13 s (384 k-points, 8 steps) and 16 s (864 k-points, 5 steps) on 16 vCPUs (AMD EPYC).", "r²SCAN+rVV10 single point with band energies (6 atoms, 432 k-points, bands at 572 k-points): 5 s on 16 vCPUs (AMD EPYC).", "r²SCAN+rVV10 single point with density of states (6 atoms, 192 k-points, 1,536-point k-mesh for the density of states): 8 s on 16 vCPUs (AMD EPYC).", "r²SCAN+rVV10+SOC single point with density of states (6 atoms, 192 k-points, 1,536-point k-mesh for the density of states): 19 s on 16 vCPUs (AMD EPYC).", "Together these used 32 vCPU-minutes."]}}